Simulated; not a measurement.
{"formula": "EuOs2P2", "space_group": "I4/mmm", "property": "phonon-limited electrical resistivity", "method": {"name": "Harmonic phonons and their coupling to each spin's electrons by linear response in PBEsol, without spin–orbit coupling, and then the Boltzmann equation with the spins held in the ground state's order, whose result our own script scales to the converged plasma energies", "program": "dft", "known_error": "It leaves out magnons and disorder of the spins, and in our tests it gave 0.24 to 0.79 times the measured resistivities of seven magnets that are ordered at 300 K, and Fe's current a polarisation of 21%, against 77% measured in a film (arXiv:2412.20531), but no crystal in those tests has f electrons among its bands. Those tests had a wider smearing, of Methfessel and Paxton's kind, than this run, whose Gaussian of 0.05 eV we haven't tested against measurements."}, "notes": ["The mesh of phonons stands for a supercell 11 Å wide.", "The resistivity that is given without an axis is the inverse of the conductivity's mean over directions, any mean free path is a mean too, and each plasma energy a root mean square.", "Magnons and disorder of the spins are left out. They add to the resistivity and mix the two spins' currents, the more so the nearer the ordering temperature is, which isn't calculated here. PBEsol treats the f electrons of Eu as ordinary band electrons, which is wrong where they are nearly localised. Spin–orbit coupling, which mixes the spins, is left out too, and may matter with Os.", "A magnet's phonons are interpolated plainly, with no correction from the mesh for the Fermi surface, which can put λ a fifth or more off.", "These numbers are for spins that are held in order, which can itself make directions differ. If the real crystal orders only below 300 K, or not at all, then at 300 K its current isn't polarised, and any disordered moments may scatter more than the phonons do.", "It's in PBEsol since we don't run r²SCAN's linear response on magnets.", "The remaining notes are on the crystal's structure and ground state.", "A real form can lie above another if it is made at high pressure or temperature. DFT can also misrank two forms, as r²SCAN puts rutile above anatase, and hcp Co above bcc.", "r²SCAN puts Eu's filled 4f levels too high, which narrows the gap of a compound of divalent Eu or closes it, and its volume can be 5% too small.", "r²SCAN can choose the wrong magnetic order in a metal."], "caution": "Some of these results are doubtful; see the notes after them.", "values": {"resistivity_300K_microohm_cm": 17, "resistivity_by_axis_300K_microohm_cm": {"a": 25, "c": 10}, "current_weighted_mean_free_path_300K_nm": 10, "currents_spin_polarisation_towards_the_majority_percent": 44, "largest_size_of_that_polarisation_along_any_direction_percent": 50, "carriers_by_spin": {"majority": {"plasma_energy_eV": 2.5, "states_at_fermi_level_per_eV_per_atom": 0.35, "electron_phonon_coupling_lambda": 0.14, "transport_electron_phonon_coupling": 0.14}, "minority": {"plasma_energy_eV": 2.7, "states_at_fermi_level_per_eV_per_atom": 0.18, "electron_phonon_coupling_lambda": 0.39, "transport_electron_phonon_coupling": 0.42}}}, "structure": {"cell": {"a": 4.055, "c": 10.739}, "sites": [["Eu", "2a", 0, 0, 0], ["Os", "4d", 0, 0.5, 0.25], ["P", "4e", 0, 0, 0.3562]], "relaxed_in": "r²SCAN", "starting_structure": "a calculated one from the Materials Project"}, "ground_state": {"method": "r²SCAN", "program": "dft", "energy_above_hull_meV_per_atom": 8, "magnetic_order": "ferromagnetic"}, "notes_on_the_results": {"notes": ["The values aren't for the structure given, but for the one to which it relaxes again in PBEsol, where its volume is 8.2% smaller, its cell's proportions change by 9% and its atoms move by up to 0.13 Å. The moments within its atoms' spheres are 4% below the ground state's, and its net moment is 6.72 μB per formula unit, against the ground state's 6.83.", "The current is shared between the spins by Ziman's formula, as if only phonons scattered, and no collision flipped a spin. Its polarisation is then +44% in the mean over directions, and runs from +37% to +50% with the direction.", "Any mean free path isn't scaled to the converged plasma energies, and its convergence wasn't checked. With an eighth of the points on the mesh for the Fermi surface, the resistivity differs by up to 4%. For any spin that carries much of the current, the full mesh's density of states is within 3% of the converged one. The phonons' own mesh wasn't refined. At q = (0.5, 0, 0.5) in the reciprocal axes of the cell that is given, where a distortion would double the primitive cell, the phonons are merely interpolated, so an instability there could be missed.", "In PBEsol the crystal relaxed again to a c axis 8% shorter than the ground state's. So a difference from a value for the structure given may be partly the structure's.", "The remaining notes are on the crystal's structure and ground state.", "The crystal lies 8 meV per atom above another structure of this formula, one from our own calculations in space group Fddd."]}, "run_times": {"this_property": ["PBEsol single point, 2 runs (5 atoms, spin-polarised): 6 s (128 k-points) and 12 s (1,125 k-points) on 4 vCPUs (Intel Xeon).", "PBEsol relaxation, 2 runs (5 atoms, 512 k-points, spin-polarised): 9 s (2 steps) and 15 s (7 steps) on 4 vCPUs (Intel Xeon).", "PBEsol DFPT electron–phonon coupling with its ground state and Boltzmann resistivity (5 atoms, 2,000 k-points, 16-point q-mesh, 8,192-point fine k- and q-mesh, spin-polarised): 53 min on 60 vCPUs (Intel Xeon).", "Together these used 53 vCPU-hours."]}}